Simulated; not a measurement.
{"formula": "NH4CoPO4·H2O", "space_group": "Pmn2_1", "property": "band gap and magnetic moments under pressure", "method": {"name": "r²SCAN+U+rVV10 (U = 2.3 eV on Co), from cells of slightly less and more volume with the shape and atoms relaxed, at 0 K", "program": "dft", "known_error": "In our tests of r²SCAN on nine mostly stiff crystals without moments, the gap's dE/d ln V was on average 1.0 eV from the measured one and its dE/dP 7 meV per GPa, though a soft crystal's error per GPa can be many times that, and those tests say nothing of a magnet's slopes."}, "notes": ["Its molecules, chains or layers are only weakly bound to one another, so the modulus, and any slope per GPa, is rough.", "The remaining notes are on the crystal's structure and ground state.", "In our tests on oxides, the gap in r²SCAN with a U missed measured ones by 0.5 eV on average, and was about as often too wide as too narrow.", "r²SCAN+U+rVV10 can choose the wrong magnetic order, or give one to a crystal that really has none."], "caution": "Some of these results are doubtful; see the notes after them.", "values": {"gap_slope_with_pressure_meV_per_GPa": -13.2, "gap_slope_with_log_volume_eV": 0.76, "least_direct_gap_slope_with_log_volume_eV": 0.72, "log_moment_slope_with_log_volume": 0.03, "hydrostatic_bulk_modulus_GPa": 57.8}, "structure": {"cell": {"a": 5.592, "b": 8.73, "c": 4.752}, "sites": [["N", "2a", 0, 0.0269, 0], ["H", "2a", 0, 0.9615, 0.1844], ["H", "2a", 0, 0.9555, 0.8238], ["H", "4b", 0.1389, 0.3103, 0.4373], ["H", "4b", 0.1518, 0.0932, 0.9952], ["Co", "2a", 0, 0.4741, 0.8649], ["P", "2a", 0, 0.6929, 0.4379], ["O", "2a", 0, 0.2953, 0.5592], ["O", "2a", 0, 0.6656, 0.123], ["O", "2a", 0, 0.8662, 0.4977], ["O", "4b", 0.2199, 0.6169, 0.5856]], "relaxed_in": "r²SCAN+U+rVV10 (U = 2.3 eV on Co)", "starting_structure": "a measured one from the Crystallography Open Database"}, "ground_state": {"method": "r²SCAN+U+rVV10", "program": "dft", "energy_above_hull_meV_per_atom": 0, "band_gap_eV": 3.43, "magnetic_order": "antiferromagnetic"}, "notes_on_the_results": {"notes": ["With 2% less and more volume (steps of 0.02 in ln V), and the shape and atoms relaxed, in the same magnetic order, the pressure changes by +1.20 and −1.11 GPa, which is a bulk modulus of 57.8 GPa. Each 1% of volume changes a by 0.19%, b by 0.50% and c by 0.31%.", "The r²SCAN+U+rVV10 gap changes by −17 meV when squeezed and by +14 meV when stretched, so dE/d ln V is 0.76 eV and dE/dP is −13.2 meV per GPa.", "The least direct gap changes by −15 meV when squeezed and by +14 meV when stretched, so its dE/d ln V is 0.72 eV and its dE/dP is −12.5 meV per GPa.", "The integral of the spin density's size, which is 0.21 μB per atom, changes by −0.06% when squeezed and by +0.06% when stretched, so d ln m/d ln V is 0.03.", "In this method a strain lowers the structure's energy, so it is mechanically unstable, and these results are for it with its symmetry kept.", "A slope of under 1 eV in the volume is within the method's error, so even its sign is unsure."]}, "run_times": {"this_property": ["r²SCAN+U+rVV10 relaxation in a fixed cell, 6 runs (28 atoms, 180 k-points, spin-polarised): from 44 s (2 steps) to 2.4 min (6 steps) on 16 vCPUs (AMD EPYC), summing to 8.8 min.", "r²SCAN+U+rVV10 single point with band energies, 3 runs (28 atoms, 180 k-points, spin-polarised): from 28 s (bands at 43 k-points) to 58 s (bands at 79 k-points) on 16 vCPUs (AMD EPYC), summing to 2.0 min.", "Together these used 2.9 vCPU-hours."]}}